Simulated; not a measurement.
{"formula": "NaCa2PuTe4", "space_group": "P2/m", "property": "magnetic ordering temperature, exchange couplings and magnons", "method": {"name": "r²SCAN+rVV10 fit to collinear orders' energies, with a classical Monte Carlo", "program": "The DFT code and UppASD 6.0.2", "known_error": "Our tests had too few crystals with such spins to give its error."}, "notes": ["The couplings are from the energies of collinear orders, with the relaxed crystal held. 20 runs were made, in cells of up to 32 atoms. The k-meshes have 24 to 48 points.", "The Curie–Weiss temperature is much rougher than an ordering temperature, and can have the wrong sign where couplings compete.", "With the same couplings, quantum spins S would have mean-field and Curie–Weiss temperatures (S + 1)/S times as large as these classical ones.", "The remaining notes are on the crystal's structure and ground state.", "A partly filled 5f shell has several states in r²SCAN, and a calculation can end in one that is up to 0.1 eV per atom above the lowest, with another gap and another ranking of the magnetic orders.", "With moments on an open 5f shell, the gap in r²SCAN+rVV10 was typically one to two thirds of HSE06's in our tests, both without spin–orbit coupling, which may narrow them.", "r²SCAN+rVV10 can choose the wrong magnetic order, or give one to a crystal that really has none."], "caution": "Some of these results are doubtful; see the notes after them.", "values": {"neel_temperature_K": null}, "structure": {"cell": {"a": 7.727, "b": 4.521, "c": 7.742, "beta": 109.03}, "sites": [["Na", "1a", 0, 0, 0], ["Ca", "1e", 0.5, 0.5, 0], ["Ca", "1g", 0.5, 0, 0.5], ["Pu", "1f", 0, 0.5, 0.5], ["Te", "2m", 0.2474, 0, 0.7473], ["Te", "2n", 0.2518, 0.5, 0.2559]], "relaxed_in": "r²SCAN+rVV10", "starting_structure": "a calculated one from the Alexandria database"}, "ground_state": {"method": "r²SCAN+rVV10", "program": "dft", "energy_above_hull_meV_per_atom": 26, "magnetic_order": "antiferromagnetic"}, "notes_on_the_results": {"notes": ["Because of the f moments of Pu, none of the figures below is given as a value.", "They are fitted to E = −Σ J e·e over pairs of unit vectors, so a positive J favours parallel spins. There are 7 couplings, out to 9.0 Å, which take in those of longer bonds. Of the couplings, 3 are too small to tell from none, and taken as none. The fit misses the energies by 2.4 meV per spin, where those energies span 43 meV per spin. So large a misfit could hide weak couplings that matter, so the results are rough. The spins are Pu 5.0 μB, by the orders' net moments. Spin–orbit coupling is left out, and the functional describes the f moments of Pu badly, so what follows may be far from the truth.", "The chief couplings in meV, each with the first atom's number of such neighbours and how their spins lie: Pu–Pu −6.5 (2 at 4.52 Å, opposed), +6.4 (2 at 7.74 Å, parallel), −3.0 (4 at 8.97 Å, opposed), +8.5 (2 at 9.04 Å, parallel).", "All of one atom's couplings add up to: Pu +54.7 meV. In such a sum each counts as positive where it favours this order. In the model, parallel spins lie 25 meV per spin above this order, with the structure held.", "In the model this order is stable against every small turn, so no spiral, canting or other order lies lower.", "In a classical Monte Carlo (UppASD) it orders at 121 K, against 212 K in mean field. In one direction its order has next to no stiffness, since its layers or chains are hardly coupled or since couplings cancel, and a lone layer or chain of such spins never quite orders. So the Monte Carlo's figure is only an estimate: the temperature at which the order spreads across the finite sample that was simulated, or across one of its layers. Whether and where the real crystal orders would depend on its anisotropy and on quantum fluctuations, which are left out. The Curie–Weiss temperature is +19 K for these classical spins.", "Magnons, by UppASD's linear spin-wave theory without anisotropy: their band is 34 meV wide, and long waves travel at 13 km/s in the fastest direction. The long waves' speed in the slowest direction couldn't be settled. But the long waves depend too much on distant couplings for that to be given as a value.", "The fit has strong couplings of opposite signs at about 9.0 Å. They may stand in for a longer bond that it lacks, in which case its ordering temperature and magnons may be far off.", "The remaining notes are on the crystal's structure and ground state.", "The ground state's moments on plutonium are the spins alone, without the orbital moments that spin–orbit coupling brings. The real moments on plutonium, and their order, may be quite different, or they may vanish."]}, "run_times": {"this_property": ["r²SCAN+rVV10 single point, 20 runs (spin-polarised): from 69 s (16 atoms, 40 k-points) to 19 min (32 atoms, 24 k-points) on 16 vCPUs, summing to 85 min.", "UppASD, classical Heisenberg Monte Carlo temperature scan with the model's ground state and spin waves (2 spins and 10 couplings per cell, supercells of some thousands of spins): 31 s on 16 vCPUs (AMD EPYC).", "Together these used 23 vCPU-hours."]}}